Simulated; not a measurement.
{"formula": "Sr3O(CO4)", "space_group": "I4/mcm", "property": "Seebeck coefficient against doping and temperature", "of": {"carriers": "electrons"}, "method": {"name": "Boltzmann equation at a constant relaxation time, on r²SCAN's bands with spin–orbit coupling", "program": "The DFT code and BoltzTraP2 26.3.1", "known_error": "In our only tests with gaps over 1 eV in r²SCAN, on three oxides and TiCoSb, whose gaps reach 2.2 eV, it fell short of all 14 measured coefficients, typically by a third."}, "notes": ["BoltzTraP2 interpolated the bands from 115 k-points that symmetry leaves distinct, and misses further points near the edges by about 2 meV.", "Each mass is that of one parabolic band with as many electrons and the same conductivity or Seebeck coefficient.", "The values without an axis are for grains of all orientations side by side.", "While one sign of carrier conducts, the coefficient depends on how the relaxation time changes with energy, and not on its length. The second set of values has scattering in proportion to the density of states, which in doped crystals missed measurements by more, nearly always falling short, and sometimes had the wrong sign.", "Doping only moves the Fermi level in the static crystal's bands, which is crude at 10²¹ per cm³. Phonon drag and polarons are left out, and whether the crystal can be so doped or so heated isn't calculated.", "The remaining notes are on the crystal's structure and ground state.", "The gap in r²SCAN is typically 20 to 30% too narrow, by our tests."], "caution": "Some of these results are doubtful; see the notes after them.", "values": {"net_doping_per_cm3": [1e+18, 1e+19, 1e+20, 1e+21], "seebeck_coefficient_microvolt_per_K": {"300 K": [-738, -539, -341, -143], "600 K": [-785, -587, -388, -186], "900 K": [-805, -607, -408, -205]}, "seebeck_coefficient_with_scattering_by_density_of_states_microvolt_per_K": {"300 K": [-732, -534, -337, -144], "600 K": [-783, -584, -386, -183], "900 K": [-802, -604, -405, -203]}, "seebeck_coefficient_by_axis_microvolt_per_K": {"a": {"300 K": [-763, -565, -366, -163], "600 K": [-803, -604, -405, -200], "900 K": [-818, -620, -421, -217]}, "c": {"300 K": [-727, -528, -330, -132], "600 K": [-776, -578, -379, -178], "900 K": [-797, -599, -400, -198]}}, "conductivity_over_relaxation_time_1e18_per_ohm_m_s": {"300 K": [0.012, 0.12, 1.2, 13], "600 K": [0.013, 0.13, 1.3, 13], "900 K": [0.012, 0.12, 1.2, 12]}, "conductivity_over_relaxation_time_by_axis_1e18_per_ohm_m_s": {"a": {"300 K": [0.0054, 0.054, 0.55, 6.5], "600 K": [0.0068, 0.068, 0.68, 7.2], "900 K": [0.0069, 0.069, 0.69, 7.0]}, "c": {"300 K": [0.026, 0.26, 2.6, 26], "600 K": [0.025, 0.25, 2.5, 24], "900 K": [0.023, 0.23, 2.3, 22]}}, "fermi_level_above_the_conduction_band_bottom_eV": {"300 K": [-0.16, -0.1, -0.04, 0.04], "600 K": [-0.36, -0.25, -0.12, 0.02], "900 K": [-0.58, -0.4, -0.22, -0.02]}, "conductivity_mass_in_electron_masses": {"300 K": [2.3, 2.3, 2.3, 2.2], "600 K": [2.2, 2.2, 2.2, 2.2], "900 K": [2.3, 2.3, 2.3, 2.4]}, "seebeck_mass_in_electron_masses": {"300 K": [6.6, 6.6, 6.5, 5.7], "600 K": [4.8, 4.8, 4.7, 4.3], "900 K": [3.7, 3.7, 3.7, 3.4]}, "highest_power_factor_over_relaxation_time_1e10_W_per_m_K2_s": {"300 K": 27, "600 K": 45, "900 K": 50}, "doping_at_that_power_factor_per_cm3": {"300 K": 8e+20, "600 K": 1e+21, "900 K": 1e+21}, "seebeck_coefficient_at_that_power_factor_microvolt_per_K": {"300 K": -165, "600 K": -186, "900 K": -205}, "gap_of_these_bands_eV": 5.47}, "structure": {"cell": {"a": 6.816, "c": 10.023}, "sites": [["Sr", "4a", 0, 0, 0.25], ["Sr", "8h", 0.1814, 0.6814, 0], ["C", "4b", 0, 0.5, 0.25], ["O", "4c", 0, 0, 0], ["O", "16l", 0.1182, 0.6182, 0.3328]], "relaxed_in": "r²SCAN", "starting_structure": "a guess, made by putting other elements into a known structure and scaling its cell"}, "ground_state": {"method": "r²SCAN", "program": "dft", "energy_above_hull_meV_per_atom": 71, "magnetic_order": "none"}, "notes_on_the_results": {"notes": ["The bands have a gap of 5.47 eV, against a gap of 5.47 eV without spin–orbit coupling.", "Within 0.3 eV of their bottom, the conduction bands have minima at the zone-boundary point k = (0, 0, 1) (one valley) and at Γ (one valley, shared by 2 bands, 0.02 eV higher). Here k is in the reciprocal axes of the conventional cell. Valleys with a barrier of under 15 meV between them count as one.", "The highest power factor is sought among the dopings of 10¹⁷ to 10²¹ per cm³ that give the coefficient the carriers' own sign, and leave the Fermi level within 0.5 eV of the gap. At 600 and 900 K it is still rising at one of those limits."]}, "run_times": {"this_property": ["r²SCAN+SOC single point with band energies, 2 runs (18 atoms, 75 k-points): 20 s (bands at 27 k-points) and 78 s (bands at 112 k-points) on 16 vCPUs (Intel Xeon).", "BoltzTraP2, band interpolation and Boltzmann transport (18 atoms, 16 bands, 115 irreducible k-points): 6 s on 4 vCPUs (AMD EPYC).", "BoltzTraP2, band interpolation and search for valleys (18 atoms, 16 bands, 115 irreducible k-points): 3 s on 4 vCPUs (AMD EPYC).", "Together these used 27 vCPU-minutes."]}}